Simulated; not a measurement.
{"formula": "MgCd3Te4", "space_group": "I-42m", "property": "point defect", "of": {"defect": "Li on Mg's site"}, "method": {"name": "r²SCAN+rVV10 supercell at one k-point, searched from several starting structures in PBEsol, corrected for its size, and set against HSE06's band edges", "program": "VASP 6.6.1, with our DFT code for the band edges and the permittivity, and pydefect 0.10.1 for the correction", "known_error": "Twenty-four acceptors' levels were 0.26 eV from measured ones on average, and mostly too deep; formation energies were 0.5 eV off for Schottky and Frenkel pairs, nearly all in halides, and a like calculation of neutral oxygen vacancies was 0.8 eV off."}, "notes": ["Charges from +1 to −1 were calculated, in a supercell of 48 atoms whose images lie 12.2 Å apart. There, at one mean-value k-point, away from Γ, VASP relaxed eight defect structures with PBEsol, and then, with r²SCAN+rVV10, the best at each charge that the defect held. A relaxation stops, often at its first step in the second functional, once it is predicted to gain under 4 meV more in the first or 8 meV in the second, and that gain is counted. One that runs out of steps may have up to 50 meV left. The size correction (after Kumagai and Oba) uses a static permittivity of 9.5.", "The remaining notes are on the crystal's structure and ground state.", "The gap in r²SCAN+rVV10 is typically 20 to 30% too narrow, by our tests.", "With spin–orbit coupling a gap in r²SCAN+rVV10 is usually too narrow, so it needn't be nearer the real one than the gap without."], "values": {"host_band_gap_eV": 2.01, "stable_charges": [1, 0, -1], "transition_levels": [{"charges": "+1/0", "above_valence_band_eV": 0.02, "below_conduction_band_eV": 1.99}, {"charges": "0/-1", "above_valence_band_eV": 0.1, "below_conduction_band_eV": 1.91, "kind": "shallow acceptor"}], "formation_energy_with_fermi_level_at_valence_band_top_eV": {"+1": 1.09, "0": 1.12, "-1": 1.22}, "formation_energy_with_fermi_level_in_mid_gap_eV": 0.21, "growth_for_these_energies": {"favours_the_defect": "most", "chemical_potentials_from_elements_at_0_K_eV": {"Li": -1.72, "Mg": -1.97}, "in_equilibrium_with": ["solid CdTe from the Materials Project", "solid Li₂Te from the Materials Project", "solid MgTe₂ from the Materials Project"]}}, "structure": {"cell": {"a": 6.497, "c": 12.993}, "sites": [["Mg", "2a", 0, 0, 0], ["Cd", "2b", 0, 0, 0.5], ["Cd", "4d", 0, 0.5, 0.25], ["Te", "8i", 0.2472, 0.2472, 0.1237]], "relaxed_in": "r²SCAN+rVV10", "starting_structure": "a calculated one from the Alexandria database"}, "ground_state": {"method": "r²SCAN+rVV10", "program": "our DFT code", "energy_above_hull_meV_per_atom": 2, "magnetic_order": "none"}, "notes_on_the_results": {"notes": ["Aligned by the mean electrostatic potential, HSE06's valence-band top lies 0.24 eV below r²SCAN+rVV10's, and its conduction-band bottom 0.14 eV above r²SCAN+rVV10's, whose gap is 1.63 eV with the supercell's settings. These values leave out spin–orbit coupling, which narrows the ground state's gap by 0.26 eV. Unless it is said below, a deep level stays put while those edges move, so its depth changes by that edge's shift.", "The level (0/−1) is shallow: no deeper state of its hole was found by a search that began in PBEsol, and a hydrogen-like model with a calculated band mass of 0.68 free-electron masses binds it by roughly 0.1 eV.", "At a charge of −1, it has 4 Te at 2.71 Å, where Mg had 4 Te at 2.78 Å. At a charge of +1, it has 4 Te at 2.60 to 2.77 Å, where Mg had 4 Te at 2.78 Å, and lies 0.6 Å off the site, and 2 Te atoms have moved 0.9 Å off their sites.", "These energies put the crystal 2 meV per atom above its competing phases of other formulas, which is within the functional's error, so it is taken as level with them, which narrows the chemical potentials' range or fixes them.", "With the Fermi level less than 0.79 eV below the conduction-band bottom its energy is below zero, so it would form until it had pushed the Fermi level back.", "The level (+1/0) lies so near the valence-band top that the charge +1 may not be stable. This Li has no valence electron left to give once the defect's charge is −1, so at +1 the further holes are on the host's atoms, some of which may have formed a new bond. Only the nearest neighbours are listed, so longer bonds may be left out."]}, "run_times": {"this_property": ["Our DFT code, r²SCAN single point, 2 runs (8 atoms): 9 s (32 k-points) and 12 s (147 k-points) on 4 vCPUs (AMD EPYC).", "Our DFT code, r²SCAN single point with band energies, 3 runs (8 atoms): from 8 s (32 k-points, bands at 10 k-points) to 14 s (32 k-points, bands at 39 k-points) on 4 vCPUs (AMD EPYC), summing to 33 s.", "Our DFT code, HSE06 single point with band energies (8 atoms, 32 k-points, bands at 1 k-point): 45 s on 16 vCPUs (AMD EPYC).", "Our DFT code, r²SCAN DFPT Γ-point phonons, permittivity and Born charges with their ground state (8 atoms, 75 k-points, 7×7×7 k-mesh for the density and further k-points of its own for the field's response): 57 s on 16 vCPUs (AMD EPYC).", "pydefect, finite-size charge corrections, 7 runs: 2 to 3 s each on 4 vCPUs, summing to 15 s.", "Its runs, timed or not, include those on the perfect crystal, and any on an element, but not those behind its hull of competing phases."]}}